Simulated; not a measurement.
{"formula": "LaS2", "space_group": "Pnma", "property": "surface energy and band edges", "of": {"face": "(1 0 0)", "termination": "half a plane of S, with half a plane of S at 1.68 Å, LaS at 1.91 Å, LaS at 3.92 Å and S at 4.12 Å beneath it as cut"}, "method": {"name": "r²SCAN on a slab, with HSE06 for the band edges that are marked so", "program": "dft", "known_error": "In our tests on ten faces, ionisation energies were on average 0.4 eV off in HSE06 and 0.8 in r²SCAN, and up to 1.1 and 1.7 too low (MgO), and seven faces' affinities 0.3 and 0.4 eV off on average, and up to 0.9 and 1.2; the surface energy is untested."}, "notes": ["The cut isn't flat, but goes round some atoms.", "The cut breaks 17.5 La–S (2.91 to 3.18 Å) bonds per nm², for the two new faces together.", "The slab is bare and stoichiometric. A learned potential (PET-OMat) chose its cut and starting positions, from which r²SCAN relaxed it, with its middle held. A reconstruction may have been missed."], "structure": {"cell": {"a": 8.185, "b": 16.42, "c": 4.165}, "sites": [["La", "8d", 0.1301, 0.1116, 0.2161], ["S", "4c", 0.0995, 0.25, 0.6591], ["S", "4c", 0.3939, 0.25, 0.1432], ["S", "8d", 0.1255, 0.5672, 0.2378]], "relaxed_in": "r²SCAN", "starting_structure": "a calculated one from the Materials Project", "slab": {"atoms": 72, "thickness_A": 24.6, "surface_cell": {"a": 4.16, "b": 16.42, "gamma": 90.0}}}, "values": {"surface_energy_J_per_m2": 0.73, "ionisation_energy_eV": 5.4, "electron_affinity_eV": 4.48, "ionisation_energy_hse06_eV": 5.73, "electron_affinity_hse06_eV": 4.43, "gap_at_face_eV": 0.92, "tensile_surface_stress_averaged_over_directions_N_per_m": 0.2, "outer_atoms_move_out_from_slab_middle_A": {"S": -0.12}}, "ground_state": {"method": "r²SCAN", "program": "dft", "energy_above_hull_meV_per_atom": 0, "magnetic_order": "none"}, "notes_on_the_results": {"notes": ["Another cut of this face gives 0.75 J/m².", "The remaining notes are on the crystal's structure and ground state.", "The crystal's relaxation began in space group Pna2_1 with 24 atoms in the primitive cell, and ended within 0.03 Å of the higher symmetry of space group Pnma.", "At its size, the gap in r²SCAN is typically 20 to 40% too narrow, by our tests, and can be under half the real one."]}, "run_times": {"this_property": ["The learned potential PET-OMat, first guess at the structure, which DFT may not use (24 atoms): 10 s on 4 vCPUs (AMD EPYC).", "The learned potential PET-OMat, screening and relaxations of candidate slabs, 3 runs (at most 128 atoms): from 47 s (1 face) to 7.9 min (16 faces) on 16 vCPUs (AMD EPYC), summing to 9.7 min.", "r²SCAN relaxation in a fixed cell, 10 runs (cell with vacuum): from 15 s (24 atoms, 18 k-points, 4 steps) to 2.2 min (144 atoms, 4 k-points, 6 steps) on 16 vCPUs (AMD EPYC), summing to 12 min.", "r²SCAN single point, 16 runs: from 12 s (24 atoms, 70 k-points) to 2.1 min (144 atoms, 6 k-points, cell with vacuum) on 16 vCPUs (AMD EPYC), summing to 11 min.", "r²SCAN single point, 2 runs (cell with vacuum): 16 s (24 atoms, 8 k-points) and 27 s (48 atoms, 4 k-points) on 4 vCPUs (AMD EPYC).", "r²SCAN single point with band energies, 5 runs (cell with vacuum): from 54 s (48 atoms, 28 k-points, bands at 26 k-points) to 5.5 min (144 atoms, 6 k-points, bands at 12 k-points) on 16 vCPUs (AMD EPYC), summing to 14 min.", "r²SCAN single point with band energies, 2 runs (24 atoms, bands at 1 k-point): 21 s (30 k-points) and 25 s (32 k-points) on 4 vCPUs (AMD EPYC).", "HSE06 single point with band energies (24 atoms, 30 k-points, bands at 1 k-point): 35 s on 32 vCPUs (AMD EPYC).", "HSE06 single point, 5 runs (cell with vacuum): from 31 s (24 atoms, 8 k-points) to 4.2 min (96 atoms, 2 k-points) on 16 vCPUs (AMD EPYC), summing to 13 min.", "Together these used 16 vCPU-hours.", "These runs were for 5 cuts of its faces together."]}}